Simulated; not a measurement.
{"formula": "Ni2VAl", "space_group": "Fm-3m", "property": "Bader charges", "method": {"name": "r²SCAN, with Bader's analysis of the density", "program": "our DFT code", "known_error": "In our tests on over 100 crystals, our DFT code's and VASP's mean charges of an element differed by 0.01 e in the median, and by about 0.3 e at most, in perchlorates, where our DFT code's match a calculation with all the electrons."}, "notes": ["A Bader charge is not an oxidation state: in a salt it's usually smaller, and in an alloy it also counts how the atoms share the space.", "Our own script averages the atoms' charges, and gives any maximum of the density on a bond between two like atoms of a non-metal or metalloid to those atoms.", "Electrons between the atoms, as in an electride, count as an atom's unless the density has a maximum there."], "values": {"mean_charges_e": {"Ni": -1.41, "V": 1.07, "Al": 1.74}, "mean_basin_volumes_Å3": {"Ni": 15.7, "V": 9.8, "Al": 6.2}}, "structure": {"cell": {"a": 5.748}, "sites": [["Ni", "8c", 0.25, 0.25, 0.25], ["V", "4a", 0, 0, 0], ["Al", "4b", 0.5, 0.5, 0.5]], "relaxed_in": "r²SCAN", "starting_structure": "a calculated one from the Materials Project"}, "ground_state": {"method": "r²SCAN", "program": "our DFT code", "energy_above_hull_meV_per_atom": 40, "magnetic_order": "none"}, "run_times": {"this_property": ["Our DFT code, r²SCAN single point with Bader charges (4 atoms, 16×16×16 k-mesh): 7 s on 4 vCPUs (AMD EPYC)."]}}